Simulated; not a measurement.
{"formula": "CrSiO2", "space_group": "P2/c", "property": "magnetocrystalline anisotropy and orbital moments", "method": {"name": "r²SCAN with spin–orbit coupling, by second variation with a local stand-in for r²SCAN's exchange–correlation kernel in the spins' response", "program": "dft", "known_error": "On 20 ferromagnetic metals in our tests, given their measured structures and orders, it had the measured easy direction for 15 and the anisotropy constant within a factor of two for 10, but another order can reverse its sign."}, "notes": ["The finest k-mesh has 2,352 points, with 101 empty bands and a smearing of 0.1 eV.", "The remaining notes are on the crystal's structure and ground state.", "r²SCAN+U can choose the wrong magnetic order, or give one to a crystal that really has none."], "caution": "The crystal's structure or ground state is in some doubt; see the notes after the results.", "values": {"anisotropy_constant_MJ_per_m3": null}, "structure": {"cell": {"a": 6.19, "b": 2.861, "c": 5.015, "beta": 105.98}, "sites": [["Cr", "2e", 0, 0.2321, 0.25], ["Si", "2f", 0.5, 0.6565, 0.25], ["O", "4g", 0.1807, 0.2725, 0.6424]], "relaxed_in": "r²SCAN+U (U = 1 eV on Cr)", "starting_structure": "a calculated one from the Alexandria database"}, "ground_state": {"method": "r²SCAN+U", "program": "dft", "energy_above_hull_meV_per_atom": 615, "magnetic_order": "antiferromagnetic"}, "notes_on_the_results": {"notes": ["None of the figures below is given as a value, since it is an oxide or a halide that comes out as a metal, which is often false and then spoils the anisotropy.", "Spin–orbit coupling is added to the collinear state by second variation. In r²SCAN the spin moments within atomic spheres are Cr ±2.36 μB. This calculation leaves out the U, so its moments and gap differ from the ground state's.", "The easiest direction comes out as [1 0 0.29]. Spins along [0.04 0 1] cost 0.0381 meV per magnetic atom more, and along b, the hardest, 0.0644. The barrier between the first two is K = 0.143 MJ/m³, to within about 0.003 from the k-points and their smearing.", "Orbital moments within atomic spheres, in second variation, with the spins along [1 0 0.29] and then along [0.04 0 1], and positive where parallel to the atom's spin: Cr −0.021 and −0.021 μB.", "In the calculated order, spins are opposed in all of the Cr–Cr pairs at 2.84 Å and in all at 2.86 Å. The real crystal's pattern can be another.", "The remaining notes are on the crystal's structure and ground state.", "The crystal's relaxation began in space group R-3m with 4 atoms in the primitive cell, and didn't keep that symmetry.", "The lowest calculated mixture of competing phases rests on the fitted energy of Cr, with which that metal's compounds are usually off by 0.1 eV for each of its atoms, and seldom by over 0.3. Alloys and other metal-rich compounds of Cr are left out in r²SCAN+U, and one of them might lower the mixture.", "The crystal comes out as a metal with its U, which suits insulators: a U favours moments, and an order of charges or orbitals that would open a gap can be missed."]}, "run_times": {"this_property": ["r²SCAN single point with force-theorem magnetic anisotropy, 2 runs (16 atoms, 294 k-points, spin-polarised): 64 s and 3.7 min (2,352-point k-mesh for the non-self-consistent bands) on 16 vCPUs (AMD EPYC).", "pymatgen, Ewald sums of magnetic dipoles: 2 s on 4 vCPUs (AMD EPYC).", "Together these used 77 vCPU-minutes."]}}